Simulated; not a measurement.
{"material": "amorphous SiO₂/largely crystalline HfO₂ with an oxide layer of 75% Ca and 25% Na", "family": "dipole layers between amorphous silica and largely crystalline hafnia", "design": {"dopant": "Ca", "codopant": "Na", "share": 25}, "added_cations_1e14_per_cm2": {"Ca": 5.44, "Na": 1.81}, "method": "Learned potentials made this structure. NEP89 quenched the two films, and PET-MAD relaxed them, and then, with every mass set to 25 u, melted the middle of the stack at 5000 K, held it at 3200 K for 4.5 ps, cooled it to 1400 K in 9 ps and then to 100 K, and relaxed it. r²SCAN at 500 eV (PAW, Γ point, dipole correction) then relaxed it for up to 12 steps, towards 0.12 eV/Å. Atoms tagged 0 stayed where the potentials put them, and those tagged 2 moved as one body. The undoped stacks' and crystalline oxides' values were calculated beforehand in the DFT code, with the same PAW files. A threshold shift is the vacuum step of a blank, which is the same stack with a layer of HfO₂, less this stack's.", "check_against_measurements": "This method missed its check: for six elements, differences between mean shifts were 0.32 V off, where 0.25 was allowed and predicting no change gives 0.44. That supports a large change's direction, and not its size. The other quantities are unchecked. No measured shift was compared for Ca. No measured shift was compared for Na.", "limits": "There is no silicon channel, gate metal or fixed charge, and the layer was put at the interface by hand. The potentials have no explicit long-range electrostatics. PET-MAD's energies favour large dipoles more than r²SCAN's do, so it probably exaggerates differences between layers. The slab's free faces can set its gap. The melt's height is fixed by an assumed volume for each oxide, which the added thickness mostly repeats.", "note": "This is one small glass. Its step scatters from glass to glass by 0.6 to 1.2 V, depending on the layer, so only the mean of many is a prediction. A state's shares are as the DFT code divides it among the atoms, and another division would give other shares.", "zero_of_the_shifts": "The blank only adds HfO₂ to HfO₂, which should shift nothing, yet its vacuum step lies 0.26 ± 0.05 V from that of the stack with no layer, for an unknown cause. So the zero of these shifts is unsure by about that much, and those from the blank were mostly more negative than the measured ones.", "threshold_shift_of_all_cells_V": {"mean": -1.138, "standard_error": 0.086, "cells": 128, "mean_from_the_stack_with_no_layer": -0.874}, "r2SCAN": {"vacuum_step_hafnia_less_silica_eV": -0.549, "slab_gap_eV": 3.949, "highest_filled_state_shares": {"O": 0.95, "Si": 0.0, "Hf": 0.05, "Ca": 0.0, "Na": 0.0}, "lowest_empty_state_shares": {"O": 0.51, "Si": 0.01, "Hf": 0.45, "Ca": 0.01, "Na": 0.01}, "threshold_shift_V": -0.541, "largest_force_left_eV_per_angstrom": 0.247, "dopants": {"Ca": {"effective_coordination_number": 5.16, "oxygen_bond_angstrom": 2.351, "share_of_its_oxygens_on_Si": 0.22, "share_of_its_oxygens_on_Hf": 0.78}, "Na": {"effective_coordination_number": 4.56, "oxygen_bond_angstrom": 2.394, "share_of_its_oxygens_on_Si": 0.09, "share_of_its_oxygens_on_Hf": 0.91}}, "Si_O_Si_bridges": 46, "oxygens_on_one_Si": 4, "O_O_bonds": 0}, "structure_from_the_learned_potentials": {"cell_angstrom": [10.5, 10.5, 29.0], "elements": "O O O Si O O Si Si O O O O O O Si O O Si Si O O O Si O O Si Si Si Si O O O Si Si O O O O O O O O O Si O Si O O O O O O Si Si Si O Si O Si O Si O O Si O Si Si O O O O O O O Hf Hf O O O Hf O O O Hf O Hf Hf O O O O Hf O Hf O O Hf O Hf O Hf O O Hf O Hf O O O O O O Hf O O O O Hf Hf Hf O O O O O Hf O Hf O O O Hf Hf Hf O O Hf O Hf O O O O O O Ca Ca O O Ca O Ca Ca Ca O O Na O Na", "tags": "010101000100110001111001111100000010100001110011001100111000000011110011212111122111122221111111211112222122122221112211222111121211211221221121111111111111111", "positions_angstrom": [[1.491, 1.993, 8.987], [1.869, 3.501, 11.003], [9.067, 2.102, 5.481], [8.894, 0.193, 11.257], [9.126, 8.83, 7.638], [3.298, 6.433, 12.702], [10.117, 4.784, 8.362], [3.852, 3.66, 6.65], [1.049, 8.034, 7.705], [2.528, 7.451, 10.298], [8.272, 7.332, 5.638], [5.706, 0.946, 8.208], [7.159, 2.277, 9.769], [0.526, 10.138, 8.749], [5.2, 6.271, 7.264], [8.322, 10.027, 5.443], [3.523, 3.583, 8.21], [1.11, 0.648, 9.805], [1.169, 3.362, 12.561], [10.207, 4.181, 12.467], [9.165, 9.284, 12.058], [2.605, 4.09, 5.738], [10.39, 8.672, 8.641], [3.075, 9.039, 12.356], [9.072, 6.512, 11.867], [4.572, 1.984, 11.876], [7.36, 2.675, 11.303], [9.321, 4.969, 11.398], [1.323, 4.971, 6.112], [8.034, 4.657, 5.835], [4.728, 7.453, 6.258], [4.507, 6.543, 8.712], [7.152, 0.854, 8.959], [3.943, 8.838, 6.554], [2.495, 0.116, 10.52], [4.949, 4.838, 6.56], [10.028, 4.855, 9.951], [9.481, 3.463, 7.659], [6.614, 1.457, 5.762], [8.233, 0.871, 7.74], [0.058, 4.29, 5.372], [7.816, 10.327, 10.055], [10.358, 0.78, 10.838], [3.784, 7.833, 9.335], [1.112, 4.947, 7.74], [1.286, 8.006, 6.093], [4.887, 0.399, 11.684], [4.033, 2.466, 10.416], [4.82, 10.1, 6.128], [6.773, 6.34, 7.526], [7.91, 4.181, 11.404], [10.085, 7.956, 10.015], [9.26, 3.594, 6.041], [5.319, 1.043, 6.618], [2.714, 2.986, 9.601], [9.336, 9.775, 15.568], [3.817, 9.841, 11.141], [9.29, 6.03, 7.723], [9.034, 8.709, 6.014], [0.013, 8.662, 5.364], [8.076, 6.075, 6.642], [2.578, 8.879, 5.704], [1.52, 6.485, 5.615], [8.101, 0.973, 6.117], [5.971, 2.792, 12.148], [2.466, 7.512, 11.97], [9.912, 7.885, 11.619], [1.826, 4.259, 13.707], [3.565, 8.89, 8.133], [4.25, 2.17, 6.222], [4.693, 8.781, 10.308], [3.723, 2.159, 13.207], [6.986, 5.407, 22.929], [5.996, 0.428, 19.656], [4.274, 5.644, 23.029], [1.613, 8.692, 18.703], [6.455, 7.68, 19.261], [3.722, 1.504, 18.016], [8.35, 1.22, 17.347], [4.39, 1.741, 23.068], [8.298, 0.292, 23.071], [4.496, 6.477, 16.604], [7.1, 5.203, 17.258], [8.097, 3.343, 17.472], [4.323, 4.033, 18.503], [7.055, 7.334, 22.243], [1.492, 3.6, 21.46], [5.352, 7.357, 23.462], [0.071, 3.524, 23.048], [3.503, 9.878, 15.226], [3.601, 8.444, 18.228], [5.344, 2.252, 18.855], [8.961, 3.492, 15.708], [8.444, 7.726, 19.298], [8.431, 1.27, 20.748], [6.088, 5.062, 14.845], [9.648, 9.114, 22.864], [1.631, 6.898, 19.69], [0.367, 5.07, 18.818], [9.17, 6.686, 15.28], [5.117, 9.17, 19.335], [8.114, 8.092, 23.635], [8.401, 6.217, 21.098], [9.264, 5.144, 22.623], [5.781, 1.991, 21.635], [2.416, 3.024, 17.519], [2.804, 2.15, 21.987], [4.984, 5.431, 21.214], [1.494, 10.483, 19.514], [2.42, 5.056, 22.466], [3.068, 0.033, 23.228], [8.573, 9.048, 21.154], [6.476, 3.912, 21.481], [9.594, 6.474, 18.232], [3.519, 9.407, 20.83], [1.866, 3.733, 19.48], [10.347, 6.804, 23.109], [4.263, 8.971, 22.698], [7.208, 6.558, 15.729], [7.421, 10.189, 16.328], [4.721, 3.691, 23.543], [5.582, 0.052, 23.189], [8.109, 3.331, 22.527], [9.954, 9.0, 18.585], [6.837, 3.526, 19.592], [5.119, 4.623, 16.725], [1.051, 1.819, 16.863], [9.475, 1.836, 22.405], [6.205, 8.226, 15.271], [0.296, 0.386, 23.016], [6.114, 2.656, 17.076], [4.432, 8.503, 16.241], [6.918, 0.151, 21.563], [9.866, 8.147, 16.542], [9.623, 3.534, 18.709], [2.967, 7.384, 22.924], [1.777, 0.254, 21.495], [7.911, 8.142, 17.229], [1.383, 6.862, 21.717], [5.888, 8.805, 21.295], [0.474, 1.866, 20.978], [0.175, 5.176, 21.021], [0.925, 8.83, 21.831], [5.588, 9.816, 17.314], [6.69, 0.81, 14.991], [10.013, 1.498, 15.346], [2.294, 0.321, 13.645], [1.284, 4.78, 17.099], [8.226, 1.48, 12.043], [0.17, 4.909, 15.082], [0.801, 1.908, 13.204], [3.964, 4.619, 13.706], [10.009, 1.082, 18.987], [4.621, 1.286, 15.731], [0.858, 7.72, 12.335], [1.328, 8.267, 16.791], [7.135, 2.982, 14.31], [3.678, 3.474, 15.899], [3.977, 6.102, 19.25]]}, "structure_after_r2SCAN": {"cell_angstrom": [10.5, 10.5, 29.0], "elements": "O O O Si O O Si Si O O O O O O Si O O Si Si O O O Si O O Si Si Si Si O O O Si Si O O O O O O O O O Si O Si O O O O O O Si Si Si O Si O Si O Si O O Si O Si Si O O O O O O O Hf Hf O O O Hf O O O Hf O Hf Hf O O O O Hf O Hf O O Hf O Hf O Hf O O Hf O Hf O O O O O O Hf O O O O Hf Hf Hf O O O O O Hf O Hf O O O Hf Hf Hf O O Hf O Hf O O O O O O Ca Ca O O Ca O Ca Ca Ca O O Na O Na", "tags": "010101000100110001111001111100000010100001110011001100111000000011110011212111122111122221111111211112222122122221112211222111121211211221221121111111111111111", "positions_angstrom": [[1.491, 1.993, 8.987], [2.037, 3.79, 10.855], [9.067, 2.102, 5.481], [8.846, 0.149, 11.235], [9.126, 8.83, 7.638], [3.012, 6.63, 12.972], [10.117, 4.784, 8.362], [3.852, 3.66, 6.65], [1.049, 8.034, 7.705], [2.578, 7.446, 10.363], [8.272, 7.332, 5.638], [5.706, 0.946, 8.208], [7.244, 2.296, 9.737], [0.523, 10.145, 8.696], [5.2, 6.271, 7.264], [8.322, 10.027, 5.443], [3.523, 3.583, 8.21], [1.098, 0.628, 9.79], [1.396, 3.484, 12.404], [10.442, 4.319, 12.403], [9.029, 9.243, 12.051], [2.605, 4.09, 5.738], [10.39, 8.672, 8.641], [3.017, 9.167, 12.407], [9.069, 6.5, 11.857], [4.592, 2.046, 11.836], [7.408, 2.65, 11.298], [9.404, 4.978, 11.407], [1.323, 4.971, 6.112], [8.034, 4.657, 5.835], [4.728, 7.453, 6.258], [4.507, 6.543, 8.712], [7.152, 0.854, 8.959], [3.943, 8.838, 6.554], [2.503, 0.072, 10.413], [4.949, 4.838, 6.56], [10.016, 4.858, 9.932], [9.481, 3.463, 7.659], [6.614, 1.457, 5.762], [8.233, 0.871, 7.74], [0.058, 4.29, 5.372], [7.761, 10.285, 10.026], [10.326, 0.672, 10.806], [3.806, 7.858, 9.36], [1.112, 4.947, 7.74], [1.286, 8.006, 6.093], [4.872, 0.451, 11.73], [4.002, 2.371, 10.354], [4.82, 10.1, 6.128], [6.773, 6.34, 7.526], [8.058, 4.108, 11.544], [10.051, 7.964, 10.003], [9.26, 3.594, 6.041], [5.319, 1.043, 6.618], [2.733, 2.992, 9.556], [10.264, 10.995, 15.189], [3.793, 9.914, 11.173], [9.29, 6.03, 7.723], [9.034, 8.709, 6.014], [0.013, 8.662, 5.364], [8.076, 6.075, 6.642], [2.578, 8.879, 5.704], [1.52, 6.485, 5.615], [8.101, 0.973, 6.117], [5.971, 2.905, 11.974], [2.391, 7.677, 12.002], [9.834, 7.91, 11.6], [2.011, 4.263, 13.67], [3.565, 8.89, 8.133], [4.25, 2.17, 6.222], [4.674, 8.815, 10.359], [3.839, 2.437, 13.159], [7.912, 6.679, 22.5], [6.939, 1.673, 19.208], [5.2, 6.916, 22.6], [2.508, 9.955, 18.221], [7.338, 8.915, 18.853], [4.6, 2.638, 17.644], [9.252, 2.49, 16.959], [5.316, 3.013, 22.639], [9.224, 1.564, 22.642], [5.156, 7.521, 16.229], [7.857, 6.438, 16.89], [8.93, 4.624, 17.178], [5.16, 5.196, 18.014], [7.981, 8.606, 21.813], [2.418, 4.872, 21.03], [6.278, 8.629, 23.033], [0.998, 4.796, 22.619], [4.407, 10.709, 14.844], [4.502, 9.621, 17.848], [6.205, 3.483, 18.436], [9.786, 4.834, 15.42], [9.329, 8.948, 18.888], [9.354, 2.551, 20.325], [6.991, 6.14, 14.43], [10.574, 10.386, 22.435], [2.494, 8.172, 19.233], [1.287, 6.319, 18.38], [10.105, 7.865, 14.862], [6.013, 10.431, 18.925], [9.04, 9.364, 23.206], [9.327, 7.489, 20.669], [10.19, 6.416, 22.193], [6.707, 3.263, 21.206], [3.277, 4.169, 17.162], [3.73, 3.423, 21.558], [5.91, 6.703, 20.785], [2.401, 11.693, 19.094], [3.346, 6.329, 22.037], [3.995, 1.305, 22.799], [9.499, 10.32, 20.724], [7.402, 5.185, 21.051], [10.464, 7.684, 17.777], [4.461, 10.733, 20.414], [2.772, 4.982, 19.05], [11.273, 8.076, 22.679], [5.189, 10.243, 22.269], [8.152, 7.587, 15.263], [8.35, 11.442, 15.996], [5.647, 4.963, 23.114], [6.508, 1.324, 22.759], [9.035, 4.603, 22.098], [10.864, 10.184, 18.179], [7.724, 4.768, 19.152], [5.942, 5.739, 16.171], [1.89, 2.913, 16.662], [10.401, 3.108, 21.976], [7.092, 9.178, 14.851], [1.222, 1.658, 22.587], [6.991, 3.841, 16.667], [5.415, 9.49, 15.897], [7.844, 1.423, 21.134], [10.7, 9.317, 16.163], [10.51, 4.816, 18.346], [3.893, 8.656, 22.495], [2.703, 1.527, 21.066], [8.788, 9.401, 16.826], [2.31, 8.134, 21.288], [6.814, 10.077, 20.866], [1.405, 3.133, 20.547], [1.098, 6.442, 20.585], [1.852, 10.102, 21.402], [6.5, 10.967, 16.884], [7.502, 1.955, 14.653], [10.871, 2.83, 15.097], [2.403, 0.49, 14.08], [2.166, 5.921, 16.651], [8.2, 1.421, 11.996], [1.093, 6.081, 14.619], [1.119, 1.986, 12.86], [4.128, 4.79, 13.31], [10.931, 2.328, 18.591], [5.36, 2.197, 15.357], [0.788, 7.806, 12.287], [2.172, 9.665, 16.248], [8.015, 4.112, 14.067], [4.501, 4.466, 15.445], [5.001, 7.311, 18.733]]}, "run_times": ["melt and quench of 2 cells with the learned potential PET-MAD, 64 runs (159 atoms): 2,047 to 5,089 s each on 4 vCPUs (AMD EPYC, Intel Xeon).", "r²SCAN relaxation, 128 runs (159 atoms): 94 to 1,174 s each on 16 vCPUs (AMD EPYC, Intel Xeon).", "HSE06 single point, 4 runs (159 atoms): 416 to 817 s each on 16 vCPUs (AMD EPYC, Intel Xeon)."]}